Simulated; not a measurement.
{"property": "adsorption energy", "adsorbate": "Pt(MeCp)Me3", "adsorbate_name": "trimethyl(methylcyclopentadienyl)platinum", "adsorbate_formula": "C9H16Pt", "surface": "a free sheet of graphene", "series": ["Adsorption of Pt(MeCp)Me3 on layered materials, changing the material"], "definition": "The energy of the slab with one adsorbate, less those of the relaxed clean slab and the free adsorbate, so that a negative one means binding. It has no zero-point, thermal or spin–orbit term.", "method": "Plane-wave PAW DFT, with a dipole correction and Gaussian smearing of 0.2 eV, extrapolated to none. r²SCAN+rVV10 relaxed the slabs at a cutoff of 570 eV with a shifted 3×3 mesh. rev-vdW-DF2 and RPBE-D3 are self-consistent single points on those structures, at 510 eV. D3 is the dftd3 library's, with zero damping for RPBE. The free adsorbate is in a box, at Γ with 0.01 eV of smearing, relaxed from a conformer that the learned potential OrbMol chose. The DFT code's cutoffs are the middle of a smooth edge, and its single points have its search for lower electronic states. The slab's runs have no spin.", "slab": "The sheet has the bulk crystal's lattice, and one atom is held so that it can't drift. Its cell has 50 C, and one adsorbate on one side, which is 0.77 per nm².", "search": "The learned potential PET-MAD with D3 and another learned potential proposed poses from 240 starts and 48 further moves. DFT took a few steps in 9 trials, and went on to relax 2. The search was for the whole molecule, and didn't look for its reactions, whose products may lie much lower. A further search with PET-MAD, from 80 more starts, let the molecule's ligands slip on its metal, and DFT's trials include its best whole poses. Starts were put in contact, so a barrier may lie between the gas and a structure here.", "known_errors": "Against 9 measured energies of hydrocarbons, N₂ and CO on graphite or graphene, r²SCAN+rVV10 passed our check. It missed them by 0.01 eV on average (3% of their mean), and changes between like cases by 0.02 eV (7%). The other methods' errors in the energies were 6% in rev-vdW-DF2 and 6% in RPBE-D3. None of those adsorbates had Pt, so this case counts as unchecked. In 76 adsorptions of molecules on silicon and, less often, its oxide and nitride, mostly weak ones, the mean differences from our values corrected to CCSD(T) were 8% (0.05 eV) for r²SCAN+rVV10, 10% for rev-vdW-DF2, 12% for ωB97M-V, 15% for RPBE-D3 and 17% for HSE06-D3. In 70 random cases, two searches that were at least as thorough as this one differed by over 0.05 eV in five (by up to 1.2 eV, or about 50%), and in a sixth only one of them found a minimum with the molecule whole. So a lower structure is missed in a few per cent or more. In 25 cases, 1.3 to 2 times the area moved the energy by 0.02 eV on average (1%), and 0.19 at most. In 27 cases on nine crystalline faces, a slab half as thick again moved it by 0.01 eV on average (1%) and 0.08 at most, but on rutile TiO₂(110) the thickness moved it by up to 0.3 eV (12%).", "adsorption_energy_eV": {"r²SCAN+rVV10": -0.54, "rev-vdW-DF2": -0.52, "RPBE-D3": -0.56}, "agreement": "The 3 functionals agree on the sign. They span 0.04 eV, or 7% of r²SCAN+rVV10's value.", "log10_of_the_desorption_rate_per_s": {"about": "Only an estimate, which takes the binding energy for the barrier. Its prefactor of 1e16 per second is assumed, and could be off by two or three powers of ten. Each 0.1 eV of error in the energy is about another, and r²SCAN+rVV10 mostly binds too strongly, so the true rate is probably higher, and may lie outside the range. A reaction may come first.", "150 °C": {"r²SCAN+rVV10": 10, "range_over_the_functionals": [9, 10]}, "300 °C": {"r²SCAN+rVV10": 11, "range_over_the_functionals": [11, 11]}}, "in_r²SCAN+rVV10": {"geometry": {"about": "A bond here is a distance within 0.4 Å of the sum of two covalent radii, or 0.3 Å with H.", "binding": "No atom of it is within bonding distance of the surface, and it has no ordinary hydrogen bond.", "pair_that_comes_nearest_to_a_bond_ang": {"adsorbate H to surface C": 2.65}, "height_of_its_lowest_C_over_the_outermost_C_ang": 3.4, "largest_move_in_the_slab_but_for_H_ang": {"C": 0.03}, "shortest_distance_to_its_periodic_images_ang": 5.92}, "parts_of_the_energy_eV": {"straining_the_slab": 0.0, "straining_the_adsorbate": 0.02, "between_its_periodic_images_without_the_slab": -0.01, "joining_the_two_in_those_shapes": -0.55}, "rVV10's_term_within_the_whole_eV": -0.4, "bader_charges_e": {"net_on_the_adsorbate's_atoms": 0.0}, "dipole_of_the_free_adsorbate_debye": 1.8, "work_function_clean_and_covered_eV": [4.27, 4.23], "other_relaxed_structures": [{"binding": "No atom of it is within bonding distance of the surface, and it has no ordinary hydrogen bond.", "energy_from_the_same_zero_eV": -0.51}], "structure": {"about": "In Å, from the slab's nearest atom, with z along the outward normal.", "cell_ang": [[12.274, 0.0, 0.0], [-6.137, 10.629, 0.0], [0.0, 0.0, 21.0]], "adsorbate": ["Pt 1.81 0.53 4.42", "C 0.02 1.42 5.63", "C -0.25 1.65 4.25", "C -0.41 2.97 3.58", "C -0.37 0.37 3.62", "C -0.19 -0.63 4.62", "C 0.05 0.01 5.85", "H 0.15 2.19 6.37", "H 0.01 2.96 2.58", "H 0.07 3.76 4.15", "H -1.47 3.22 3.49", "H -0.60 0.20 2.58", "H -0.21 -1.70 4.45", "H 0.24 -0.48 6.80", "C 2.92 1.98 3.47", "H 2.32 2.39 2.66", "H 3.85 1.59 3.06", "H 3.16 2.78 4.18", "C 2.90 -0.91 3.43", "H 2.28 -1.30 2.62", "H 3.14 -1.72 4.13", "H 3.82 -0.51 3.02", "C 3.39 0.50 5.75", "H 3.34 -0.42 6.34", "H 4.34 0.53 5.22", "H 3.32 1.36 6.41"], "nearest_atoms_of_the_slab": ["C 0.00 0.00 0.00", "C -1.23 -0.71 0.02", "C 2.45 1.42 0.00", "C 0.00 4.25 0.02", "C 1.23 -0.71 0.00", "C 1.23 2.13 0.00", "C 1.23 3.54 0.02", "C -1.23 3.54 0.02", "C 0.00 1.42 0.00", "C 1.23 -2.12 0.02", "C 2.45 0.00 0.00", "C -1.23 2.13 0.02", "C 3.68 2.13 0.01", "C 2.45 -2.83 0.03", "C 3.68 -0.71 0.01", "C 3.68 -2.12 0.02", "C -2.46 0.00 0.03", "C 3.68 3.54 0.03", "C 4.91 1.42 0.02", "C 2.45 4.25 0.03", "C 4.91 0.00 0.02", "C -2.46 1.42 0.03", "C -1.23 -2.12 0.03", "C 0.00 5.67 0.04", "C -2.46 4.25 0.04", "C 0.00 -2.83 0.03", "C 6.13 -0.71 0.04", "C 6.13 2.13 0.04"]}}, "orbital_levels_from_the_vacuum_eV": {"about": "An empty level within 1.2 eV of the vacuum is left out.", "r²SCAN+rVV10": {"free_adsorbate": {"highest_filled": -5.28}}}, "runs_below": "They are those on the slab with its adsorbate, and any that ran out of memory. The references' had like inputs, and are left out with their warnings. The first steps were stopped after six on purpose, which the DFT code can call a failure.", "run_times": ["relaxations with a learned potential, and not DFT (76 atoms): 22 s on one shared H100.", "search for poses with the learned potential PET-MAD-S 1.6.0 and D3, 2 runs (76 atoms): 1,101 to 1,214 s each on 16 vCPUs (AMD EPYC).", "r²SCAN+rVV10 first steps from several poses in the DFT code, 3 runs (76 atoms): 101 to 1,225 s each on 8 vCPUs (AMD EPYC, Intel Xeon).", "r²SCAN+rVV10 relaxation, 4 runs (76 atoms): 207 to 817 s each on 8 vCPUs (AMD EPYC, Intel Xeon).", "r²SCAN+rVV10 single point, 2 runs (76 atoms): 155 to 284 s each on 8 vCPUs (AMD EPYC, Intel Xeon).", "rev-vdW-DF2 and RPBE single points (76 atoms): 45 s on 8 vCPUs (AMD EPYC)."]}